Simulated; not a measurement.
{"formula": "Pb3SbCl3", "space_group": "P2_1/m", "property": "Bader charges", "method": {"name": "r²SCAN+rVV10, with Bader's analysis of the density", "program": "our DFT code", "known_error": "In our tests on over 100 crystals, our DFT code's and VASP's mean charges of an element differed by 0.01 e in the median, and by about 0.3 e at most, in perchlorates, where our DFT code's match a calculation with all the electrons."}, "notes": ["Sites are numbered by element in the order of the structure's list, and are given only where an element's atoms differ by 0.05 e or more.", "A Bader charge is not an oxidation state: in a salt it's usually smaller, and in an alloy it also counts how the atoms share the space.", "Our own script averages the atoms' charges, and gives any maximum of the density on a bond between two like atoms of a non-metal or metalloid to those atoms.", "The values leave out spin–orbit coupling.", "The remaining notes are on the crystal's structure and ground state.", "The ground state's two gaps alone don't show whether spin–orbit coupling has inverted the bands.", "Without spin–orbit coupling, the gap in r²SCAN+rVV10 of a compound of Pb, Bi or Po can be far wider than the real one, as it is in PbTe and Bi₂Te₃.", "With spin–orbit coupling a gap in r²SCAN+rVV10 is usually too narrow, unless the bands are inverted, so it needn't be nearer the real one than the gap without."], "structure": {"cell": {"a": 8.495, "b": 4.54, "c": 11.975, "beta": 101.47}, "sites": [["Pb", "2e", 0.0875, 0.25, 0.3788], ["Pb", "2e", 0.2184, 0.25, 0.9117], ["Pb", "2e", 0.5883, 0.25, 0.3564], ["Sb", "2e", 0.1648, 0.25, 0.6462], ["Cl", "2e", 0.0055, 0.25, 0.1155], ["Cl", "2e", 0.5584, 0.25, 0.1116], ["Cl", "2e", 0.655, 0.25, 0.607]], "relaxed_in": "r²SCAN+rVV10", "starting_structure": "a calculated one from the Alexandria database"}, "values": {"mean_charges_e": {"Pb": 0.97, "Sb": -0.77, "Cl": -0.71}, "charges_of_unlike_sites_e": {"Pb1": 0.79, "Pb2": 1.17, "Pb3": 0.94}, "mean_basin_volumes_Å3": {"Pb": 27.7, "Sb": 37.2, "Cl": 31.7}}, "ground_state": {"method": "r²SCAN+rVV10", "program": "our DFT code", "energy_above_hull_meV_per_atom": 58, "magnetic_order": "none"}, "notes_on_the_results": {"notes": ["The basins leave out 5% of the cell, where the density is under 0.001 electrons per bohr³."]}, "run_times": {"this_property": ["Our DFT code, r²SCAN+rVV10 single point with Bader charges (14 atoms, 80 k-points): 12 s on 16 vCPUs (Intel Xeon)."]}}